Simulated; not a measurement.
{"formula": "BaNb2O6", "space_group": "Pmma", "property": "dielectric response", "method": {"name": "r²SCAN perturbation theory, at 0 K", "program": "dft"}, "notes": ["The indices and the reflectance, at normal incidence, hold well below the gap and above the vibrations, and the polarisability is by Clausius and Mossotti's relation. A single permittivity is a mean over directions, and the single index and the reflectance follow from the mean electronic permittivity. The principal indices are listed lowest first, and the birefringence is their spread.", "Tensors have x along a and y in the plane of a and b, and a Born tensor is that of the atom at its site's listed position, with a row for each direction of the field. An element's sites are numbered in the structure's order.", "The listed frequencies are harmonic, at Γ and transverse, with each degenerate set given once, and a negative one is imaginary. Stability away from Γ wasn't calculated.", "The remaining notes are on the crystal's structure and ground state.", "A real form can lie above another if it is made at high pressure or temperature. DFT can also misrank two forms, as r²SCAN puts rutile above anatase, and hcp Co above bcc.", "The gap in r²SCAN is typically 20 to 30% too narrow, by our tests."], "values": {"static_permittivity": null, "electronic_permittivity": 5.25, "ionic_permittivity": null, "refractive_index": 2.29, "principal_refractive_indices": [2.139, 2.282, 2.442], "birefringence": 0.304, "reflectance_below_the_gap": 0.154, "electronic_polarisability_Å3_per_formula_unit": 17.8, "static_permittivity_tensor": null, "electronic_permittivity_tensor": [[4.57, 0, 0], [0, 5.96, 0], [0, 0, 5.21]], "born_charges_e": [{"site": "Ba", "mean": 2.89, "tensor": [[2.87, 0, 0], [0, 2.8, 0], [0, 0, 2.99]]}, {"site": "Nb", "mean": 8.13, "tensor": [[6.5, 0, 0.77], [0, 9.77, 0], [0.23, 0, 8.11]]}, {"site": "O1", "mean": -3.37, "tensor": [[-2.2, 0, 1.84], [0, -1.62, 0], [2.28, 0, -6.27]]}, {"site": "O2", "mean": -3.2, "tensor": [[-5.55, 0, 0], [0, -1.93, 0], [0, 0, -2.13]]}, {"site": "O3", "mean": -3.44, "tensor": [[-1.34, 0, -0.17], [0, -7.57, 0], [-0.03, 0, -1.41]]}, {"site": "O4", "mean": -2.84, "tensor": [[-2.72, 0, -0.25], [0, -1.82, 0], [-0.62, 0, -3.99]]}], "infrared_active_frequencies_cm-1": [-207, -85, -12, 44, 61, 89, 115, 162, 197, 214, 246, 270, 308, 333, 354, 401, 448, 477, 514, 574, 577, 841, 841], "permittivity_that_each_adds": null, "other_optical_frequencies_cm-1": [-161, -140, -130, 47, 58, 73, 108, 140, 161, 206, 221, 229, 267, 271, 276, 292, 301, 327, 384, 432, 447, 455, 481, 483, 491, 566, 618, 763], "highest_polar_longitudinal_frequency_cm-1": 897}, "structure": {"cell": {"a": 10.506, "b": 3.924, "c": 6.161}, "sites": [["Ba", "2e", 0.25, 0, 0.1828], ["Nb", "4j", 0.0775, 0.5, 0.7147], ["O", "2b", 0, 0.5, 0], ["O", "2f", 0.25, 0.5, 0.844], ["O", "4i", 0.0849, 0, 0.7205], ["O", "4j", 0.1076, 0.5, 0.3968]], "relaxed_in": "r²SCAN", "starting_structure": "a calculated one from the Materials Project"}, "ground_state": {"method": "r²SCAN", "program": "dft", "energy_above_hull_meV_per_atom": 36, "magnetic_order": "none"}, "notes_on_the_results": {"notes": ["The static permittivity is too unsure to count as a result. A vibration at Γ is imaginary, at 207i cm⁻¹, so in r²SCAN the crystal would distort, unless zero-point motion or heat holds it. The ions' response holds only at a minimum. Moving the atoms along the vibration at 207i cm⁻¹ would lower the space group to Pma2. From the electrons and the real vibrations alone, the static permittivity would be 95.7 along a, 16.8 along b and 41.2 along c, with a mean of 51.2.", "The lowest optical vibration's kinetic energy is 64% O and 36% Nb, and the highest one's 96% O.", "By site, the lowest vibration's kinetic energy is 36% Nb, 25% O3, 16% O1, 13% O4 and 11% O2.", "The structure's symmetry forbids piezoelectricity.", "The remaining notes are on the crystal's structure and ground state.", "The crystal lies 36 meV per atom above another structure of this formula, a measured one (COD 1534920) in space group P2_1/c."], "on_the_method": {"known_error": "In our tests against measurements, in r²SCAN, electronic permittivities over 5, in transition metals' compounds, were typically 16% too high (12 crystals)."}}, "run_times": {"this_property": ["r²SCAN DFPT Γ-point phonons, permittivity and Born charges with their ground state (18 atoms, 60 k-points, 240-point k-mesh for the field's response in a reduced basis): 5.7 min on 16 vCPUs (AMD EPYC)."]}}